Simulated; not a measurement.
{"material": "amorphous SiO₂/largely crystalline HfO₂ with an oxide layer of 75% Be and 25% Ca", "family": "dipole layers between amorphous silica and largely crystalline hafnia", "design": {"dopant": "Be", "codopant": "Ca", "share": 25}, "added_cations_1e14_per_cm2": {"Be": 5.44, "Ca": 1.81}, "method": "Learned potentials made this structure. NEP89 quenched the two films, and PET-MAD relaxed them, and then, with every mass set to 25 u, melted the middle of the stack at 5000 K, held it at 3200 K for 4.5 ps, cooled it to 1400 K in 9 ps and then to 100 K, and relaxed it. r²SCAN at 500 eV (PAW, Γ point, dipole correction) then relaxed it for up to 12 steps, towards 0.12 eV/Å. Atoms tagged 0 stayed where the potentials put them, and those tagged 2 moved as one body. The undoped stacks' and crystalline oxides' values were calculated beforehand in the DFT code, with the same PAW files. A threshold shift is the vacuum step of a blank, which is the same stack with a layer of HfO₂, less this stack's.", "check_against_measurements": "This method missed its check: for six elements, differences between mean shifts were 0.32 V off, where 0.25 was allowed and predicting no change gives 0.44. That supports a large change's direction, and not its size. The other quantities are unchecked. No measured shift was compared for Be. No measured shift was compared for Ca.", "limits": "There is no silicon channel, gate metal or fixed charge, and the layer was put at the interface by hand. The potentials have no explicit long-range electrostatics. PET-MAD's energies favour large dipoles more than r²SCAN's do, so it probably exaggerates differences between layers. The slab's free faces can set its gap. The melt's height is fixed by an assumed volume for each oxide, which the added thickness mostly repeats.", "note": "This is one small glass. Its step scatters from glass to glass by 0.6 to 1.2 V, depending on the layer, so only the mean of many is a prediction. A state's shares are as the DFT code divides it among the atoms, and another division would give other shares.", "zero_of_the_shifts": "The blank only adds HfO₂ to HfO₂, which should shift nothing, yet its vacuum step lies 0.26 ± 0.05 V from that of the stack with no layer, for an unknown cause. So the zero of these shifts is unsure by about that much, and those from the blank were mostly more negative than the measured ones. This layer's mean shift is negative from the blank and positive from the stack with no layer, so the calculation doesn't show which way it moves a threshold.", "threshold_shift_of_all_cells_V": {"mean": -0.222, "standard_error": 0.069, "cells": 128, "mean_from_the_stack_with_no_layer": 0.042}, "r2SCAN": {"vacuum_step_hafnia_less_silica_eV": -2.348, "slab_gap_eV": 3.409, "highest_filled_state_shares": {"O": 0.93, "Si": 0.05, "Hf": 0.0, "Be": 0.0, "Ca": 0.01}, "lowest_empty_state_shares": {"O": 0.4, "Si": 0.0, "Hf": 0.59, "Be": 0.0, "Ca": 0.0}, "threshold_shift_V": 0.487, "largest_force_left_eV_per_angstrom": 0.092, "dopants": {"Be": {"effective_coordination_number": 2.93, "oxygen_bond_angstrom": 1.545, "share_of_its_oxygens_on_Si": 0.4, "share_of_its_oxygens_on_Hf": 0.67}, "Ca": {"effective_coordination_number": 4.39, "oxygen_bond_angstrom": 2.365, "share_of_its_oxygens_on_Si": 0.6, "share_of_its_oxygens_on_Hf": 0.6}}, "Si_O_Si_bridges": 43, "oxygens_on_one_Si": 10, "O_O_bonds": 0}, "structure_from_the_learned_potentials": {"cell_angstrom": [10.5, 10.5, 28.0], "elements": "O O O O Si O Si O O O O O Si O O Si Si Si O Si Si O O O Si O Si O O Si O O O Si O O O O O Si Si O O Si O O O O O Si Si O O O O O O Si Si O Si O O O Si Si O O Si O O Si O Hf Hf O O O O O O O O O O O O Hf O O Hf Hf O O O Hf Hf O O Hf O Hf Hf O Hf Hf Hf Hf O O Hf O Hf O O O O O O O O O O Hf O O O O Hf Hf Hf Hf O O O O Hf O Hf O O Hf O O O O Be Ca Be Ca O Be O Be O O O O Be Be", "tags": "0100111100100001010001101111000100100000111011001000101111110001101011012121122222111221122212221112111211211122221211112111212221121222222121111111111111111111", "positions_angstrom": [[7.958, 3.794, 7.722], [6.136, 8.381, 10.076], [5.118, 6.359, 5.422], [9.864, 5.05, 6.171], [3.005, 9.396, 9.708], [0.787, 3.066, 9.956], [3.507, 4.134, 11.018], [5.984, 10.073, 11.978], [9.252, 0.925, 7.874], [0.346, 1.408, 5.74], [4.8, 3.513, 11.763], [6.62, 9.999, 7.736], [1.799, 3.466, 8.685], [5.679, 4.941, 7.511], [5.818, 0.955, 5.563], [9.943, 2.637, 14.325], [1.825, 1.175, 6.418], [6.014, 8.468, 11.7], [1.164, 7.209, 6.629], [4.845, 2.131, 6.114], [5.746, 4.946, 5.878], [6.431, 3.589, 9.772], [6.951, 2.165, 11.937], [1.703, 10.051, 6.424], [0.76, 3.606, 11.502], [2.499, 6.748, 13.169], [7.475, 6.116, 12.868], [7.056, 4.92, 11.869], [5.318, 7.782, 7.752], [0.31, 5.913, 7.203], [3.46, 8.271, 6.077], [2.349, 3.499, 12.015], [8.858, 8.914, 8.903], [5.643, 9.071, 8.685], [3.159, 8.213, 10.786], [2.117, 8.838, 8.502], [7.311, 4.863, 5.413], [4.976, 3.59, 5.362], [1.847, 2.175, 7.706], [2.095, 8.552, 6.904], [9.65, 7.622, 9.501], [0.67, 9.779, 12.549], [7.632, 0.448, 10.111], [9.296, 1.217, 6.244], [7.095, 5.691, 14.364], [3.223, 3.706, 9.467], [4.357, 10.012, 9.003], [9.771, 6.56, 8.228], [8.921, 6.777, 10.637], [6.4, 3.652, 8.195], [5.002, 7.804, 6.152], [8.697, 2.614, 5.668], [0.39, 8.334, 10.338], [8.28, 0.032, 5.694], [10.117, 0.319, 10.26], [8.274, 0.126, 12.868], [3.612, 5.723, 11.032], [8.941, 0.026, 9.206], [7.261, 0.586, 11.692], [0.397, 5.132, 11.429], [6.719, 10.214, 6.099], [3.318, 1.574, 5.84], [5.481, 2.404, 7.624], [0.04, 2.841, 12.768], [0.709, 9.86, 10.986], [8.514, 4.124, 6.226], [2.129, 0.012, 10.442], [6.064, 8.851, 5.474], [6.365, 3.548, 11.362], [4.864, 7.612, 12.436], [1.253, 4.799, 7.935], [3.413, 7.074, 11.916], [6.286, 2.471, 20.814], [8.734, 9.355, 18.588], [7.75, 2.469, 22.207], [9.14, 6.162, 13.09], [10.187, 4.244, 18.946], [1.032, 5.972, 20.818], [1.033, 9.476, 20.814], [1.035, 2.474, 20.824], [9.008, 9.484, 20.617], [3.796, 7.725, 22.573], [7.578, 4.204, 18.893], [8.558, 7.951, 15.282], [9.855, 9.59, 16.919], [6.603, 4.217, 22.636], [3.76, 9.486, 20.618], [0.708, 0.819, 17.153], [6.946, 2.445, 17.112], [3.795, 4.223, 22.584], [5.172, 7.72, 21.108], [7.755, 5.968, 22.206], [4.526, 9.986, 16.745], [1.358, 7.724, 22.626], [9.011, 2.472, 20.625], [5.166, 0.722, 21.106], [6.17, 4.276, 17.351], [1.862, 9.649, 16.777], [4.404, 3.23, 16.57], [10.417, 0.724, 21.109], [4.854, 0.95, 18.798], [8.941, 5.999, 15.232], [3.384, 9.615, 18.248], [6.608, 7.719, 22.632], [3.63, 6.083, 18.533], [6.199, 0.503, 17.126], [7.755, 9.473, 22.203], [3.452, 2.551, 18.371], [7.57, 0.562, 18.673], [10.103, 0.682, 18.96], [2.505, 5.972, 22.203], [6.282, 9.471, 20.818], [2.503, 2.473, 22.212], [9.042, 4.223, 22.58], [0.736, 7.127, 15.113], [1.351, 0.721, 22.636], [2.371, 4.511, 18.274], [1.964, 2.48, 16.853], [2.407, 7.596, 18.075], [9.872, 2.487, 17.149], [9.042, 0.721, 22.582], [10.183, 7.776, 18.876], [4.891, 4.205, 18.98], [8.801, 5.887, 18.576], [6.6, 0.722, 22.632], [2.294, 0.813, 18.614], [3.793, 0.724, 22.58], [1.354, 4.225, 22.638], [10.42, 7.724, 21.105], [8.536, 2.385, 18.595], [0.688, 7.976, 16.926], [10.419, 4.221, 21.112], [10.194, 5.974, 17.039], [9.01, 5.974, 20.62], [9.047, 7.725, 22.574], [3.762, 5.969, 20.62], [2.504, 9.476, 22.202], [3.76, 2.476, 20.626], [5.167, 4.218, 21.112], [7.642, 7.539, 18.973], [6.284, 5.967, 20.821], [0.673, 4.093, 17.077], [4.954, 7.795, 18.877], [7.66, 5.608, 16.841], [4.632, 5.709, 16.831], [2.406, 4.891, 15.337], [1.91, 6.262, 14.478], [9.521, 8.662, 13.271], [6.369, 7.984, 18.272], [2.345, 2.721, 14.328], [7.27, 7.701, 12.437], [3.708, 4.637, 16.133], [8.428, 2.237, 14.45], [7.959, 0.82, 14.248], [7.268, 0.006, 15.375], [0.505, 1.56, 14.979], [6.983, 9.026, 17.268], [10.175, 4.131, 15.098], [7.651, 9.056, 15.807], [9.74, 6.001, 11.622]]}, "structure_after_r2SCAN": {"cell_angstrom": [10.5, 10.5, 28.0], "elements": "O O O O Si O Si O O O O O Si O O Si Si Si O Si Si O O O Si O Si O O Si O O O Si O O O O O Si Si O O Si O O O O O Si Si O O O O O O Si Si O Si O O O Si Si O O Si O O Si O Hf Hf O O O O O O O O O O O O Hf O O Hf Hf O O O Hf Hf O O Hf O Hf Hf O Hf Hf Hf Hf O O Hf O Hf O O O O O O O O O O Hf O O O O Hf Hf Hf Hf O O O O Hf O Hf O O Hf O O O O Be Ca Be Ca O Be O Be O O O O Be Be", "tags": "0100111100100001010001101111000100100000111011001000101111110001101011012121122222111221122212221112111211211122221211112111212221121222222121111111111111111111", "positions_angstrom": [[7.958, 3.794, 7.722], [6.148, 8.414, 10.077], [5.118, 6.359, 5.422], [9.864, 5.05, 6.171], [3.001, 9.432, 9.684], [0.784, 3.102, 9.946], [3.514, 4.205, 11.001], [6.007, 10.144, 11.97], [9.252, 0.925, 7.874], [0.346, 1.408, 5.74], [4.786, 3.567, 11.768], [6.62, 9.999, 7.736], [1.799, 3.466, 8.685], [5.679, 4.941, 7.511], [5.818, 0.955, 5.563], [9.994, 2.94, 14.225], [1.825, 1.175, 6.418], [6.024, 8.543, 11.688], [1.164, 7.209, 6.629], [4.845, 2.131, 6.114], [5.746, 4.946, 5.878], [6.413, 3.604, 9.77], [6.918, 2.22, 11.939], [1.703, 10.051, 6.424], [0.772, 3.762, 11.434], [2.492, 6.853, 13.107], [7.506, 6.194, 12.783], [7.043, 4.977, 11.838], [5.318, 7.782, 7.752], [0.31, 5.913, 7.203], [3.46, 8.271, 6.077], [2.341, 3.624, 12.008], [8.858, 8.914, 8.903], [5.643, 9.071, 8.685], [3.158, 8.265, 10.764], [2.117, 8.838, 8.502], [7.311, 4.863, 5.413], [4.976, 3.59, 5.362], [1.847, 2.175, 7.706], [2.095, 8.552, 6.904], [9.641, 7.627, 9.494], [0.727, 9.905, 12.527], [7.617, 0.493, 10.066], [9.296, 1.217, 6.244], [7.141, 5.822, 14.299], [3.22, 3.743, 9.468], [4.357, 10.012, 9.003], [9.771, 6.56, 8.228], [8.876, 6.766, 10.588], [6.4, 3.652, 8.195], [5.002, 7.804, 6.152], [8.697, 2.614, 5.668], [0.338, 8.37, 10.404], [8.28, 0.032, 5.694], [10.103, 0.348, 10.239], [8.346, 0.275, 12.776], [3.682, 5.789, 11.021], [8.93, 0.031, 9.189], [7.267, 0.66, 11.641], [0.505, 5.309, 11.293], [6.719, 10.214, 6.099], [3.318, 1.574, 5.84], [5.481, 2.404, 7.624], [-0.063, 3.08, 12.642], [0.72, 9.932, 10.964], [8.514, 4.124, 6.226], [2.127, 0.065, 10.387], [6.064, 8.851, 5.474], [6.348, 3.6, 11.354], [4.869, 7.706, 12.436], [1.253, 4.799, 7.935], [3.442, 7.146, 11.885], [6.307, 2.887, 20.633], [8.748, 9.754, 18.408], [7.772, 2.884, 22.026], [9.175, 6.267, 13.005], [10.203, 4.642, 18.796], [1.054, 6.387, 20.636], [1.054, 9.891, 20.633], [1.057, 2.89, 20.643], [9.03, 9.9, 20.435], [3.818, 8.141, 22.392], [7.589, 4.594, 18.718], [8.538, 8.247, 15.131], [9.864, 9.971, 16.73], [6.624, 4.632, 22.455], [3.781, 9.901, 20.437], [0.737, 1.189, 17.006], [6.976, 2.845, 16.915], [3.816, 4.639, 22.403], [5.194, 8.135, 20.926], [7.777, 6.384, 22.025], [4.523, 10.465, 16.551], [1.379, 8.14, 22.445], [9.032, 2.888, 20.444], [5.188, 1.137, 20.925], [6.197, 4.668, 17.152], [1.885, 10.019, 16.634], [4.409, 3.604, 16.377], [10.438, 1.14, 20.928], [4.9, 1.351, 18.639], [8.98, 6.303, 15.125], [3.42, 10.004, 18.058], [6.63, 8.135, 22.451], [3.656, 6.474, 18.354], [6.242, 0.902, 16.911], [7.777, 9.888, 22.022], [3.498, 2.919, 18.226], [7.599, 0.962, 18.468], [10.121, 1.061, 18.794], [2.526, 6.387, 22.022], [6.304, 9.886, 20.636], [2.525, 2.888, 22.03], [9.064, 4.639, 22.399], [0.701, 7.456, 14.956], [1.373, 1.137, 22.454], [2.415, 4.888, 18.15], [2.005, 2.845, 16.741], [2.419, 7.956, 17.886], [9.919, 2.877, 17.01], [9.064, 1.136, 22.4], [10.212, 8.186, 18.697], [4.935, 4.61, 18.798], [8.819, 6.275, 18.417], [6.621, 1.137, 22.451], [2.334, 1.18, 18.47], [3.815, 1.14, 22.399], [1.376, 4.641, 22.457], [10.442, 8.14, 20.923], [8.555, 2.789, 18.416], [0.7, 8.356, 16.756], [10.44, 4.636, 20.931], [10.227, 6.34, 16.903], [9.031, 6.39, 20.439], [9.069, 8.141, 22.392], [3.784, 6.385, 20.439], [2.526, 9.892, 22.02], [3.782, 2.892, 20.444], [5.189, 4.633, 20.93], [7.664, 7.938, 18.82], [6.305, 6.383, 20.64], [0.736, 4.477, 16.927], [4.978, 8.203, 18.688], [7.673, 6.024, 16.718], [4.641, 6.089, 16.649], [2.333, 5.225, 15.333], [1.855, 6.518, 14.414], [9.537, 8.791, 13.104], [6.401, 8.364, 18.095], [2.534, 2.97, 14.352], [7.293, 7.781, 12.385], [3.702, 5.006, 16.021], [8.498, 2.475, 14.363], [8.032, 1.078, 14.087], [7.262, 0.326, 15.192], [0.597, 1.904, 14.882], [6.988, 9.407, 17.102], [10.211, 4.443, 14.975], [7.653, 9.384, 15.636], [9.794, 6.089, 11.558]]}, "run_times": ["melt and quench of 2 cells with the learned potential PET-MAD, 64 runs (160 atoms): 3,147 to 11,234 s each on 4 vCPUs (AMD EPYC, Intel Xeon).", "r²SCAN relaxation, 128 runs (160 atoms): 100 to 1,109 s each on 16 vCPUs (AMD EPYC, Intel Xeon).", "HSE06 single point, 4 runs (160 atoms): 388 to 697 s each on 16 vCPUs (AMD EPYC, Intel Xeon)."]}